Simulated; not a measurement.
{"title": "A matched pair for the selective deposition of HfO₂: Hf(MeCp)₂Me₂, with AcOH as the inhibitor, on W(110) and on SiO₂", "precursor": "Hf(MeCp)₂Me₂ [dimethylbis(methylcyclopentadienyl)hafnium]", "inhibitor": "AcOH [acetic acid]", "co-reactant": "H₂O [water]", "series": ["Selective deposition: each precursor, after AcOH [acetic acid], on two surfaces. The first is bare W(110), and the second is amorphous SiO₂ with 4.1 OH per nm²", "Selective deposition: Hf(MeCp)₂Me₂ [dimethylbis(methylcyclopentadienyl)hafnium], after each inhibitor, on two surfaces. The first is bare W(110), and the second is amorphous SiO₂ with 4.1 OH per nm²"], "method": "Plane-wave PAW DFT, on periodic slabs. Learned potentials quenched any glass and proposed the poses and paths, and r²SCAN+rVV10 refined the lowest, so it gives the structures, bond lengths and charges. The other functionals' energies are single points on those structures, with hybrids only where the slab has a gap. A lower pose or path may exist, and only a few sorts of first reaction were searched. On a layer those were up to three sorts at what is left of the surface, and one attack on the inhibitor.", "known_errors": "Such calculations failed our test of whether they predict a measured selectivity. A kinetic rule, which we fixed beforehand, turned their energies into a call of growth on one surface, on the other, or with no selectivity. It was right for 22 of 50 published cases (44%), where always saying “no selectivity” is right for 25. Of the 25 selective cases it got 6 and had 3 backwards, and it called 9 of the other 25 selective. Where all the functionals agreed it was right for 19 of 38. On 24 further cases it got 11, as does that same guess. This tests the slabs, the energies and that rule together, and says nothing of any one energy's accuracy. The simpler comparisons of rates that are given here weren't tested themselves, and neither they nor the methods' agreement should be read as a forecast of whether or where a film grows. Each surface is one small, ideal patch, which is taken to stay as it is. A rate is that of the most reactive site that was found, however scarce, so a face with few such sites can seem as reactive as one with many. Steps, grain boundaries, dirt, later reactions, the precursor's decomposition in the gas and the growth of nuclei are left out, so a ratio of first steps' rates isn't a film's selectivity. This method's transition states missed our check against measurements: r²SCAN+rVV10 put 18 of 19, mostly of small molecules on silicon and metals, lower against the gas than experiments do, and was off by 0.38 eV on average (76% of their mean size, or 3.7 decades in a rate at 250 °C), and rev-vdW-DF2 by 0.30 eV (59%). A second check judged r²SCAN+rVV10's mean errors by pass marks that we fixed beforehand. Its measurements are mostly of small molecules, and its desorptions mostly of weakly bound ones, near 200 K. The 55 free-energy barriers to desorption from metals were 22% off, mostly too high, which passes, but is no better than guessing one value for all (rev-vdW-DF2 was 30% off, mostly too low, and misses). Without Au and Ag r²SCAN+rVV10's error is 32%, which would miss. The 31 on bare oxides and graphite were 18% off, which passes (rev-vdW-DF2 was 29% off, and misses). The 20 prefactors of desorption were 1.5 decades off, mostly too high, which only just passes, but is no better than guessing one value for all. The 16 free-energy barriers to a first reaction on metals were 26% off, mostly too low, which misses (rev-vdW-DF2 was 26% off, mostly too low, and misses). The 14 free-energy barriers to a layer's decomposition on metals were 51% off, mostly too high, which misses, and is no better than guessing one value for all (rev-vdW-DF2 was 50% off, and misses). The worst was four times too high, in a perfect layer that left its fragments no free site, and 3 more layers gave no value. The 10 chances that a precursor reacts at a collision were 4.2 decades off, too high in 8, which misses, and is no better than guessing one value for all (rev-vdW-DF2 was 4.0 decades off, too high in 8, and misses). About half of those references are our estimates from the dose that saturates a face, whereas the calculation is for its best site. The 12 chances that H₂ or CH₄ reacts at a collision with a metal were 1.6 decades off, too high in 12, which passes (rev-vdW-DF2 was 1.0 decades off, too high in 10, and passes). The 43 full layers' densities were 27% off, which misses. On metals the outcome was right for 42 of 43 molecules that react on heating, and 18 of 27 that leave whole, which misses. Another 5 of its slowest cases hadn't ended. No rate was checked for a precursor of Mo, Ru or Hf, on a native oxide, or for any precursor on a layer. The SiO₂ slab isn't in its lowest form. The values here count from the slab as it was prepared, unless they say otherwise.", "definitions": "Energies are electronic ones, in eV, with no zero-point term. A binding energy, a top and a reaction energy count from the surface and the molecule apart, and are negative where they lie lower. A reaction's top is its highest saddle, or what stands in for one, and its products may lie higher still. Its barrier is that top above the whole molecule's bound state, as it's given. No barrier was searched between that state and the gas or a path's start, so the desorption barrier is taken as the binding's size. A reaction's values are those of the site where its path was followed, and its product may lie lower at another. A table of the fastest reaction's rates takes each method's own fastest at each temperature. But on a layer each reaction's way in from the gas was followed too, and gives the top where it's the harder step. A layer's loss counts from the intact layer, with any co-reactant apart. It's that of one of the better-held molecules, so a weaker one may go sooner, and the last ones later. A method that has no value for it is given r²SCAN+rVV10's in the fates. Those and the uptakes are a freshly dosed layer's, before any co-reactant. A star marks what is bound to the surface, and ·H a molecule or ligand that has taken up a hydrogen.", "rates": {"about": "Rates are by transition-state theory, from each named method's energies on r²SCAN+rVV10's structures, with a value for each temperature. The spread is the range of the methods' logarithms. rev-vdW-DF2 and optB88-vdW are close kin, so their agreement shows little. Gases are ideal, with their translation, rigid rotation, symmetry number and spin. Calculated vibrations are r²SCAN+rVV10's harmonic ones, of the whole molecule and of the surface's light atoms that it engages. A small imaginary one counts as real, and any under 50 cm⁻¹ is raised to that. Estimated vibrations come from a rule of ours, which turns a gas's rigid motions into soft vibrations and is fitted to calculated ones, so their prefactors are only typical ones. On 919 calculated states, most of them outside that fit, it misses the free energy's thermal part by 12% on average (about 13-fold in a rate at 280 °C), and by far more with bulky ligands, so it's shifted to match a like calculated state where there is one. For a bulky precursor that is bonded or reacting on an insulator's layer, that shift instead comes from fits of ours to how tightly its structure is held, made on about 4,000 calculated states. With each face left out in turn, they miss those states' thermal part by 5% on average (about threefold in a rate at 250 °C). They're less sure in the most crowded states, and at a top that is no saddle. On a conductor's layer the same fits are used, and are less sure, since they were made on insulators. They're corrected there by half of their mean miss on the clean face, for that precursor or else for others. Every site is taken to cover 0.2 nm², to match the calculated one, to ignore its neighbours and to trap each molecule that strikes it while it's empty. Desorption follows from that by detailed balance. “At once” marks a constant over kT/h, about 10¹³ s⁻¹, where this theory fails and no spread is given. A reaction's rate is how fast an unreacted site is converted for good, if that were its only reaction. A product can fall back until its by-product leaves, or until a further step uses it up, which is assumed to take a second. Only the time that a site spends unreacted is counted, so a rate can exceed that step's. A layer's group that leaves as a molecule counts as lost only once it's in the gas. An H atom that splits off an arriving molecule on a metal is assumed not to return. The rate includes the wait for a molecule, so it can't exceed the collisions, and methods that all reach that limit may still differ on the barrier. Tunnelling, other conformers and a weakly bound molecule's free gliding are left out, so the spread isn't the whole error. These are single steps on an ideal face, and not rates of growth.", "celsius": [150, 250, 350], "pressures_Pa": {"precursor": 10, "inhibitor": 100, "co-reactant": 100}}, "surfaces": {"W(110)": {"is": "bare W(110)", "work_function_eV": {"r²SCAN+rVV10": 4.99}}, "SiO₂": {"is": "amorphous SiO₂ with 4.1 OH per nm²", "note": "This is one patch of 1.5 nm² of one glass, whose sites differ from each other and from other patches'. It has strained small rings, and hollows about 5 Å deep.", "slab's_band_edges_from_the_vacuum_eV": {"r²SCAN+rVV10": {"highest_filled": -8.15, "lowest_empty": -1.93}, "HSE06-D3(BJ)": {"highest_filled": -9.09, "lowest_empty": -1.75}}}}, "inhibitor_on_the_clean_surfaces": {"W(110)": {"doubts": ["Some of these results are doubtful; see the notes after them."], "whole_molecule": {"shortest_distances_Å": {"its C to the face's W": 2.2, "its O to the face's W": 2.11}, "its_most_stretched_bond": "C–O, by 21%", "bader_charge_of_the_bound_molecule_e": -1.06, "binding_energy_eV": {"r²SCAN+rVV10": -2.12, "rev-vdW-DF2": -1.82, "optB88-vdW": -1.83, "spread": "0.30 eV (14%)"}, "vibrations": "calculated", "desorption": {"log10_prefactor_per_second_at_250_C": 18.9, "log10_rate_constant_per_second": {"r²SCAN+rVV10": [-5.9, -1.2, 2.0], "rev-vdW-DF2": [-2.4, 1.7, 4.5], "optB88-vdW": [-2.5, 1.6, 4.4], "spread": [3.5, 2.9, 2.5]}}}, "fastest_reaction_by_r²SCAN+rVV10_at_250_C": {"equation": "AcOH → OAc* + H*, by O–H scission", "sort": "scission of its O–H bond", "lengths_at_its_top_Å": {"O–H, parting": 1.28}, "bader_charge_of_the_gas's_atoms_at_its_end_e": -1.18, "reaction_energy_eV": {"r²SCAN+rVV10": -3.07, "rev-vdW-DF2": -2.72, "optB88-vdW": -2.76, "spread": "0.35 eV (11%)"}, "vibrations": "calculated and estimated", "log10_prefactor_per_second_at_250_C": 15.1}, "other_reactions": [{"equation": "AcOH → C₂H₃O₂* + H*, by C–H scission", "doubts": ["Some of these results are doubtful; see the notes after them."], "r²SCAN+rVV10": {"reaction_energy_eV": -2.24}, "notes_on_the_results": {"doubts": ["Its reaction energy is that of a lower form of the product, to which no way was calculated."]}}], "notes_on_the_results": {"doubts": ["The bound molecule has a bond far longer than in the gas (C–O, by 21%), so it's only loosely called whole."]}}, "SiO₂": {"cell": "1.45 nm², 101 atoms before the gas, 1×1 k-points and 540 eV", "whole_molecule": {"shortest_distances_Å": {"its O to the face's H": 1.74, "its H to the face's O": 1.82}, "bader_charge_of_the_bound_molecule_e": 0.03, "binding_energy_eV": {"r²SCAN+rVV10": -1.1, "rev-vdW-DF2": -1.05, "optB88-vdW": -1.18, "HSE06-D3(BJ)": -1.12, "ωB97M-V": -1.06, "spread": "0.13 eV (12%)"}, "vibrations": "calculated", "desorption": {"log10_prefactor_per_second_at_250_C": 17.8, "log10_rate_constant_per_second": {"r²SCAN+rVV10": [5.9, 8.2, 9.7], "rev-vdW-DF2": [6.5, 8.7, 10.1], "optB88-vdW": [4.9, 7.4, 9.0], "HSE06-D3(BJ)": [5.7, 8.0, 9.6], "ωB97M-V": [6.4, 8.6, 10.0], "spread": [1.6, 1.3, 1.1]}}}, "fastest_reaction_by_r²SCAN+rVV10_at_250_C": {"equation": "OH* + AcOH → OAc* + H₂O", "sort": "condensation of its O–H with the face's O–H group", "lengths_at_its_top_Å": {"O–H, parting": 1.17, "Si–O, parting": 1.78, "H–O, forming": 1.22, "Si–O, forming": 1.84}, "reaction_energy_with_the_by_product_in_the_gas_eV": {"r²SCAN+rVV10": 0.02, "rev-vdW-DF2": 0.08, "optB88-vdW": -0.01, "HSE06-D3(BJ)": 0.03, "ωB97M-V": -0.02, "spread": "0.10 eV"}, "the_same_with_the_product_settled_to_a_lower_form_which_the_rates_do_not_use_eV": {"r²SCAN+rVV10": -0.14, "rev-vdW-DF2": -0.14, "optB88-vdW": -0.2, "HSE06-D3(BJ)": -0.17, "ωB97M-V": -0.16, "spread": "0.06 eV (43%)"}, "desorption_barrier_of_the_by_product_eV": {"r²SCAN+rVV10": 0.55, "rev-vdW-DF2": 0.53, "optB88-vdW": 0.59, "HSE06-D3(BJ)": 0.54, "ωB97M-V": 0.48, "spread": "0.11 eV (20%)"}, "vibrations": "calculated", "log10_prefactor_per_second_at_250_C": 12.2}, "other_reactions": [{"equation": "AcOH → OAc* + H*, by O–H scission, opening one of the face's Si–O bonds", "doubts": ["Its top is the highest structure on the lowest way through all that DFT's search calculated, and may be no true saddle.", "Some of these results are doubtful; see the notes after them."], "r²SCAN+rVV10": {"reaction_energy_eV": -0.92}, "notes_on_the_results": {"doubts": ["At 250 °C its product mostly falls back.", "Its top has no imaginary vibration among the atoms that were moved, so it's very flat, or needs more of the face to move."]}}]}}, "inhibitor_layers": {"W(110)": {"molecules_in_the_cell": 11, "molecules_per_nm2": 7.4, "height_Å": 4.7, "bonds_to_the_face": {"O–W": {"for_each_molecule": 1.9, "mean_Å": 2.08}}, "share_of_the_face_hidden_from_above": 0.98, "widest_opening_from_above_Å": 0.5, "widest_opening_with_one_missing_Å": 0.9, "energy_of_adding_the_first_eV": {"r²SCAN+rVV10": -2.27, "rev-vdW-DF2": -2.1, "optB88-vdW": -2.2, "spread": "0.17 eV (7%)"}, "loss_by_heat": {"equation": "C₂H₃O₂* → C₂H₃O* + O*", "doubts": ["An acid's layer on a metal may also decompose by C–H scission, which wasn't searched, and so may go far sooner than this.", "Some of these results are doubtful; see the notes after them."], "reaction_energy_eV": {"r²SCAN+rVV10": 2.0, "rev-vdW-DF2": 1.94, "optB88-vdW": 1.96, "spread": "0.06 eV (3%)"}, "vibrations": "calculated and estimated", "log10_rate_of_crossing_its_top_per_molecule_per_second": {"r²SCAN+rVV10": [-12.4, -7.5, -4.1], "rev-vdW-DF2": [-11.5, -6.8, -3.5], "optB88-vdW": [-12.0, -7.2, -3.9], "spread": [0.9, 0.7, 0.6]}, "notes_on_the_results": {"doubts": ["By r²SCAN+rVV10 at 250 °C its product mostly falls back, so its rate of crossing is an upper limit on its decomposing by this path.", "In C₂H₃O₂* → C₂H₃O* + O* nothing was followed to the gas. Its products lie where the path ended, which may be far above their lowest places. So the molecule may decompose nearly as fast as it crosses that top.", "The layer is crowded, in that its weakest molecule gains 1.5 eV less than a lone one in r²SCAN+rVV10. Any one molecule's loss can relieve that, so a fast loss may only thin the layer."]}}, "loss_by_H₂O": {"equation": "C₂H₃O₂* + H₂O → AcOH + OH*", "doubts": ["Some of these results are doubtful; see the notes after them."], "reaction_energy_with_the_by_product_in_the_gas_eV": {"r²SCAN+rVV10": 1.15, "optB88-vdW": 1.14}, "the_same_with_the_product_settled_to_a_lower_form_which_the_rates_do_not_use_eV": {"r²SCAN+rVV10": 0.74, "rev-vdW-DF2": 0.55, "optB88-vdW": 0.64, "spread": "0.19 eV (26%)"}, "vibrations": "calculated", "log10_rate_per_molecule_per_second": {"r²SCAN+rVV10": [-23.5, -18.8, -15.6], "rev-vdW-DF2": [-25.2, -20.2, -16.8], "optB88-vdW": [-25.2, -20.1, -16.7], "spread": [1.7, 1.4, 1.2]}, "notes_on_the_results": {"doubts": ["Its saddle is DFT's version of a proposed path's top, and wasn't joined to the reactants and the product, so a higher one may lie on the way.", "The layer is crowded, in that its weakest molecule gains 1.5 eV less than a lone one in r²SCAN+rVV10. Any one molecule's loss can relieve that, so a fast loss may only thin the layer."]}}}, "SiO₂": {"form": "a layer of C₂H₃O₂ from AcOH, held by O–Si bonds, in place of some of the face's OH (AcOH + OH* → C₂H₃O₂* + H₂O)", "molecules_in_the_cell": 5, "molecules_per_nm2": 3.4, "height_Å": 2.2, "bonds_to_the_face": {"O–Si": {"for_each_molecule": 1.0, "mean_Å": 1.65}}, "hydrogen_bonds": {"the face's O–H to its O": {"for_each_molecule": 0.2, "mean_Å": 1.73}}, "share_of_the_face_hidden_from_above": 0.6, "widest_opening_from_above_Å": 4.5, "widest_opening_with_one_missing_Å": 7.0, "face's_protons_left_in_the_cell": {"O–H": 1}, "energy_of_adding_the_first_eV": {"r²SCAN+rVV10": -0.14, "rev-vdW-DF2": -0.14, "optB88-vdW": -0.2, "HSE06-D3(BJ)": -0.17, "ωB97M-V": -0.16, "spread": "0.06 eV (43%)"}, "loss_by_heat": {"equation": "C₂H₃O₂* + H* → AcOH", "doubts": ["Some of these results are doubtful; see the notes after them."], "reaction_energy_with_the_by_product_in_the_gas_eV": {"r²SCAN+rVV10": 1.58, "rev-vdW-DF2": 1.35, "optB88-vdW": 1.54, "HSE06-D3(BJ)": 1.57, "ωB97M-V": 1.6, "spread": "0.25 eV (16%)"}, "vibrations": "calculated", "log10_rate_per_molecule_per_second": {"r²SCAN+rVV10": [0.2, 3.3, 5.2], "rev-vdW-DF2": [2.6, 4.8, 6.3], "optB88-vdW": [0.8, 3.9, 5.8], "HSE06-D3(BJ)": [0.0, 2.8], "ωB97M-V": [0.0, 3.3, 5.2]}, "notes_on_the_results": {"doubts": ["The step C₂H₃O₂* + H* → AcOH uses up a cell's 1 remaining acidic H, so by itself it can take at most 1 of its 5 molecules, and only thins the layer.", "The layer is crowded, in that its weakest molecule gains 0.3 eV less than a lone one in r²SCAN+rVV10. Any one molecule's loss can relieve that, so a fast loss may only thin the layer."]}}, "loss_by_H₂O": {"equation": "C₂H₃O₂* + H₂O → AcOH + OH*", "doubts": ["Some of these results are doubtful; see the notes after them."], "reaction_energy_with_the_by_product_in_the_gas_eV": {"r²SCAN+rVV10": 0.1, "rev-vdW-DF2": 0.1, "optB88-vdW": 0.23, "HSE06-D3(BJ)": 0.15, "ωB97M-V": 0.18, "spread": "0.13 eV (130%)"}, "vibrations": "calculated", "log10_rate_per_molecule_per_second": {"r²SCAN+rVV10": [2.2, 2.0, 1.9], "rev-vdW-DF2": [1.5, 1.4, 1.3], "optB88-vdW": [1.3, 1.3, 1.2], "HSE06-D3(BJ)": [0.7, 0.7, 0.8], "ωB97M-V": [-0.1, 0.1, 0.3], "spread": [2.3, 1.9, 1.6]}, "notes_on_the_results": {"doubts": ["One of its bonds parts where no saddle was located, so its saddle is that of another stage.", "The layer is crowded, in that its weakest molecule gains 0.3 eV less than a lone one in r²SCAN+rVV10. Any one molecule's loss can relieve that, so a fast loss may only thin the layer."]}}}}, "precursor_on_a_full_layer": {"W(110)": {"cell": "1.48 nm², with 161 atoms in the slab and its layer, 2×2 k-points and a cutoff of 540 eV", "not_searched": ["The clean face's reaction Hf(MeCp)₂Me₂ → Hf(MeCp)₂Me* + Me* wasn't searched here."], "whole_molecule": {"shortest_distances_Å": {"its H to an inhibitor's H": 2.2}, "height_of_its_Hf_above_the_undisturbed_layer's_highest_heavy_atom_Å": 4.5, "bader_charge_of_the_bound_molecule_e": 0.01, "binding_energy_eV": {"r²SCAN+rVV10": -0.48, "rev-vdW-DF2": -0.4, "optB88-vdW": -0.62, "spread": "0.22 eV (46%)"}, "vibrations": "estimated", "desorption": {"log10_rate_constant_per_second": {"r²SCAN+rVV10": ["at once", "at once", "at once"], "rev-vdW-DF2": ["at once", "at once", "at once"], "optB88-vdW": [12.3, "at once", "at once"]}}}}, "SiO₂": {"note": "These take the layer as given, though r²SCAN+rVV10 doesn't show it to stay at 150 or 250 or 350 °C.", "cell": "1.45 nm², with 126 atoms in the slab and its layer, 1×1 k-points and a cutoff of 540 eV", "not_searched": ["The clean face's reaction O–H* + Hf(MeCp)₂Me₂ → O–Hf(MeCp)Me₂* + MeCpH wasn't searched here."], "whole_molecule": {"shortest_distances_Å": {"its H to an inhibitor's O": 2.32}, "height_of_its_Hf_above_the_undisturbed_layer's_highest_heavy_atom_Å": 1.3, "bader_charge_of_the_bound_molecule_e": 0.02, "binding_energy_eV": {"r²SCAN+rVV10": -0.88, "rev-vdW-DF2": -0.79, "HSE06-D3(BJ)": -0.95, "ωB97M-V": -0.98}, "vibrations": "estimated", "desorption": {"log10_prefactor_per_second_at_250_C": 18.4, "log10_rate_constant_per_second": {"r²SCAN+rVV10": [9.3, 11.0, 12.2], "rev-vdW-DF2": [10.2, 11.8, 12.8], "optB88-vdW": [6.2, 8.5, 10.1], "HSE06-D3(BJ)": [8.4, 10.3, 11.6], "ωB97M-V": [8.0, 10.0, 11.3], "spread": [4.0, 3.3, 2.7]}}}, "fastest_reaction_by_r²SCAN+rVV10_at_250_C": {"equation": "O–H* + Hf(MeCp)₂Me₂ → O–Hf(MeCp)₂Me* + CH₄", "sort": "exchange of its Me with the face's O–H", "lengths_at_its_top_Å": {"O–H, parting": 1.22, "Hf–C, parting": 2.44, "H–C, forming": 1.42, "Hf–O, forming": 3.9}, "reaction_energy_with_the_by_product_in_the_gas_eV": {"r²SCAN+rVV10": -1.07, "rev-vdW-DF2": -0.87, "optB88-vdW": -1.28, "HSE06-D3(BJ)": -0.93, "ωB97M-V": -1.21, "spread": "0.41 eV (38%)"}, "vibrations": "calculated and estimated", "log10_prefactor_per_second_at_250_C": 12.3}, "other_reactions": [{"equation": "[C₂H₃O₂]* + Hf(MeCp)₂Me₂ → Me* + [C₂H₃O₂]Hf(MeCp)₂Me, where the inhibitor's group is in square brackets", "doubts": ["Some of these results are doubtful; see the notes after them."], "r²SCAN+rVV10": {"reaction_energy_with_the_by_product_in_the_gas_eV": -0.88}, "notes_on_the_results": {"doubts": ["Its saddle wasn't followed down to the reactants and the products.", "Its saddle is so flat that the precursor's and the reacting atoms' vibrations show no unstable mode, so it may be only a shoulder.", "The surface without what leaves was built afresh from the undisturbed layer, which gave a lower form than the search's own. No path to that form was searched."]}}]}}, "precursor_on_a_layer_with_one_molecule_missing": {"W(110)": {"cell": "1.48 nm², with 154 atoms in the slab and its layer, 2×2 k-points and a cutoff of 540 eV", "not_searched": ["The clean face's reaction Hf(MeCp)₂Me₂ → Hf(MeCp)₂Me* + Me* wasn't searched here."], "whole_molecule": {"shortest_distances_Å": {"its H to an inhibitor's H": 2.31}, "height_of_its_Hf_above_the_undisturbed_layer's_highest_heavy_atom_Å": 4.4, "bader_charge_of_the_bound_molecule_e": 0.01, "binding_energy_eV": {"r²SCAN+rVV10": -0.46, "rev-vdW-DF2": -0.39, "optB88-vdW": -0.61, "spread": "0.22 eV (48%)"}, "vibrations": "estimated", "desorption": {"log10_rate_constant_per_second": {"r²SCAN+rVV10": ["at once", "at once", "at once"], "rev-vdW-DF2": ["at once", "at once", "at once"], "optB88-vdW": [12.4, "at once", "at once"]}}}, "fastest_reaction_by_r²SCAN+rVV10_at_250_C": {"equation": "Hf(MeCp)₂Me₂ → C₁₄H₁₉Hf* + H*, by C–H scission", "doubts": ["Some of these results are doubtful; see the notes after them."], "sort": "scission of one of its C–H bonds", "lengths_at_its_top_Å": {"C–H, parting": 1.85}, "reaction_energy_eV": {"r²SCAN+rVV10": 0.7, "rev-vdW-DF2": 0.87, "optB88-vdW": 0.65, "spread": "0.22 eV (31%)"}, "vibrations": "estimated", "log10_prefactor_per_second_at_250_C": 11.9, "notes_on_the_results": {"doubts": ["Its product has a HfC₁₄H₁₉ with no bond to the face or the layer. Whether that would stay wasn't calculated."]}}}, "SiO₂": {"note": "These take the layer as given, though r²SCAN+rVV10 doesn't show it to stay at 150 or 250 or 350 °C.", "cell": "1.45 nm², with 121 atoms in the slab and its layer, 1×1 k-points and a cutoff of 540 eV", "not_searched": ["The clean face's reaction O–H* + Hf(MeCp)₂Me₂ → O–Hf(MeCp)Me₂* + MeCpH wasn't searched here."], "whole_molecule": {"shortest_distances_Å": {"its H to an inhibitor's O": 2.35}, "height_of_its_Hf_above_the_undisturbed_layer's_highest_heavy_atom_Å": 1.3, "bader_charge_of_the_bound_molecule_e": 0.02, "binding_energy_eV": {"r²SCAN+rVV10": -0.8, "rev-vdW-DF2": -0.71, "optB88-vdW": -1.03, "HSE06-D3(BJ)": -0.85, "ωB97M-V": -0.9, "spread": "0.32 eV (40%)"}, "vibrations": "estimated", "desorption": {"log10_prefactor_per_second_at_250_C": 18.4, "log10_rate_constant_per_second": {"r²SCAN+rVV10": [10.2, 11.8, 12.8], "rev-vdW-DF2": [11.2, 12.6, "at once"], "optB88-vdW": [7.5, 9.6, 11.0], "HSE06-D3(BJ)": [9.5, 11.3, 12.4], "ωB97M-V": [9.0, 10.8, 12.0], "spread": [3.7, 3.0, null]}}}}}, "comparison": {"about": "These are calculated steps on ideal slabs, and no forecast of whether or where a film grows, even where the methods agree. A rule that we built on such steps called 22 of 50 published cases of selective deposition rightly (44%), where always saying “no selectivity” gets 25. What follows comes from the same states as the rates above. The precursor's uptake is how often an empty site gains it for at least a second. Where the bound molecule stays that long, every collision is assumed to count, less any that a calculated saddle before that state turns back. Otherwise it's the collisions times the chance of its likeliest reaction that leaves its central atom there. It has a range where a product can fall back or carry that atom off, or where the whole molecule, if it ignored its neighbours, would fill most sites but leaves within a second, as the further step that uses that state up takes a second or no time. Where r²SCAN+rVV10 has a by-product leave within that second, its calculated exit is the further step, and gives no range. By our own criterion the inhibitor stays where a lone molecule takes the layer's form within 100 s at 100 Pa, and then can't return to the gas within a second. A form that loses an H to a metal, or an acidic one to a bare metallic nitride's N or a metal's adsorbed O (whose hop to the metal is assumed), stays instead unless it's over 0.2 eV uphill in free energy, with that H adsorbed or gone as H₂ at 0.1 Pa, and always where we lack the H's energy. The layer is then taken to be complete, unless heat removes one of its molecules, or takes one over the top of a scission on a metal (other than a β hydrogen's), within a second, which may only thin it, and the precursor then has no rate. Nor has it where a form that wouldn't last crosses such a top, or loses one of two fragments other than H, sooner than it returns to the gas. Otherwise, where no form stays the surface is taken to be clean, though a few molecules may still break there, and where only another form does, whose layer wasn't calculated, the precursor has no rate. A layer is full by our own cut-off on what a further molecule gains, and a missing molecule's site is as it was before the inhibitor came. Further bonds, cross-links and reactions of a molecule's leftover ligands are left out, and only a few sorts of loss were searched. A form that has given off a by-product is assumed not to return, though on a hydroxylated oxide it might, by taking a neighbouring OH's proton.", "the_inhibitor's_fate": {"W(110)": {"note": "These leave out a possible way of decomposing, which wasn't searched.", "r²SCAN+rVV10": ["stays", "stays", "stays"], "rev-vdW-DF2": ["stays", "stays", "stays but may not fill its layer"], "optB88-vdW": ["stays", "stays", "stays"]}, "SiO₂": {"r²SCAN+rVV10": ["is thinned by heat", "is thinned by heat", "is thinned by heat"], "rev-vdW-DF2": ["is thinned by heat", "is thinned by heat", "is thinned by heat"], "optB88-vdW": ["is thinned by heat", "is thinned by heat", "is thinned by heat"], "HSE06-D3(BJ)": ["stays", "is thinned by heat", "is thinned by heat"], "ωB97M-V": ["is thinned by heat", "is thinned by heat", "is thinned by heat"]}}, "log10_of_the_precursor's_uptake_on_W(110)_over_that_on_SiO₂": {"without the inhibitor": {"r²SCAN+rVV10": [0.7, 1.7, 2.4], "rev-vdW-DF2": [1.4, 2.3, 2.9], "optB88-vdW": [0.0, 0.1, 0.4], "spread": [1.4, 2.2, 2.5]}}, "at_250_C": {"the inhibitor": "By r²SCAN+rVV10, on W(110) the inhibitor stays, and on SiO₂ it is thinned by heat. On W(110) the layer may decompose far sooner than calculated, by a scission that wasn't searched. On SiO₂ heat removes a better-held molecule of the layer in about 10^-3 s (C₂H₃O₂* + H* → AcOH, +1.6 eV), but that uses up the acidic H, and so only thins it. What that leaves can differ from the calculated gap. On SiO₂ H₂O removes a better-held molecule of the layer in very roughly 10^-2 s (C₂H₃O₂* + H₂O → AcOH + OH*, +0.1 eV). What that leaves can differ from the calculated gap.", "without the inhibitor": "By r²SCAN+rVV10, on W(110) the precursor binds by 2.8 eV and stays, and is assumed to be taken up at every collision, which is an upper limit, as any barrier on its way in is left out. On W(110) its bound state already has a bond far longer than in the gas, and so is partly reacted. On SiO₂ the precursor is taken up by reacting (O–H* + Hf(MeCp)₂Me₂ → O–Hf(MeCp)₂Me* + CH₄), at about 10^2 s⁻¹. Its calculated uptake is at least tenfold faster on W(110) by r²SCAN+rVV10 and rev-vdW-DF2, but within tenfold on the two by optB88-vdW. It's over 1 s⁻¹ on both by all 3 methods."}}}